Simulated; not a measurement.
{"formula": "Sr3Pd3Si2", "space_group": "Pnma", "property": "orbital make-up of the electronic states", "method": {"name": "r²SCAN, with Löwdin's projections of the states", "program": "our DFT code", "known_error": "In our tests on 61 crystals, our DFT code and VASP agreed within 0.05 eV on a centre and 1 point on a share nine times in ten, but another choice of orbitals often changes a share by 10 to 60% of itself, and typically moves a centre by 0.1 eV, or by 0.3 for an early metal's d and 0.7 for a metal's p."}, "notes": ["Our DFT code projects the states on free atoms' orbitals, made orthogonal by Löwdin's method, and our own script averages over energy, so counts and shares are approximate.", "A shell's centre is the mean energy of the middle 80% of its filled states, over all its element's atoms, and its marks are the means around their 10% and 90% points. Its count includes its share of the bonds, so a formally empty shell has one too.", "Energies are from the Fermi level, and states are counted down to −12 eV, or −17 for Si 3p. A shell may have gaps between its marks, so its centre is a mean and needn't be a level. Weight in a distant band can pull a mark far out, and the centre too.", "Densities of states are of both spins, and are converged to about 5%, except beside narrow peaks and in dips. Those at the Fermi level are averaged over about 0.1 eV, so beside a steep edge they take in its tail.", "The rest of the states lies in shells that aren't named, such as most elements' outer s, or in no orbital, as between the atoms. Most metals' empty p shells aren't projected on, so their neighbours' counts and shares take in part of that weight.", "The empty d shell of Sr is projected on for the shares, and not for the counts.", "The d shell of Sr is wide enough to take in part of the neighbours' states, so its weight at the Fermi level can be too high."], "structure": {"cell": {"a": 8.01, "b": 15.033, "c": 6.204}, "sites": [["Sr", "4c", 0.1556, 0.25, 0.1107], ["Sr", "8d", 0.0158, 0.1068, 0.6386], ["Pd", "4c", 0.3121, 0.25, 0.5403], ["Pd", "8d", 0.1455, 0.039, 0.1104], ["Si", "8d", 0.1457, 0.5925, 0.8689]], "relaxed_in": "r²SCAN", "starting_structure": "a calculated one from the Alexandria database"}, "values": {"filled_shells": {"Pd 4d": {"electrons_per_atom": 9.5, "centre_eV": -3.4, "lower_mark_eV": -4.6, "upper_mark_eV": -2.4}, "Si 3p": {"electrons_per_atom": 3.4, "centre_eV": -2.69, "lower_mark_eV": -4.8, "upper_mark_eV": -0.5}}, "states_at_the_fermi_level_per_eV_per_atom": 0.39, "mean_states_per_eV_per_atom_in_ranges_from_the_fermi_level": {"−1.5 to 0 eV": 0.45, "−0.3 to 0 eV": 0.41, "0 to 0.3 eV": 0.4, "0 to 1.5 eV": 0.49}, "shares_at_the_fermi_level_percent": {"Sr 4d": 37, "Si 3p": 28, "Pd 4d": 15, "the rest": 21}, "states_at_the_fermi_level_per_eV_per_atom_of_its_element": {"Sr 4d": 0.38, "Pd 4d": 0.15, "Si 3p": 0.44}}, "ground_state": {"method": "r²SCAN", "program": "our DFT code", "energy_above_hull_meV_per_atom": 19, "magnetic_order": "none"}, "notes_on_the_results": {"notes": ["Within 1.5 eV of the Fermi level the density of states, per eV and atom and averaged over about 0.1 eV, is highest (0.63) at +0.90 eV. Within 1.5 eV of the Fermi level it is lowest (0.28) at −0.65 eV."]}, "run_times": {"this_property": ["Our DFT code, r²SCAN single point with density of states, 2 runs (32 atoms, 90 k-points, 440-point k-mesh for the density of states): 7.8 to 8.2 min each on 16 vCPUs (Intel Xeon).", "Of these, the runs added for the analysis of the shells (methods run: r²SCAN) used 2.2 vCPU-hours.", "Of these, the runs added for the analysis of the Fermi level (methods run: r²SCAN) used 2.1 vCPU-hours.", "A calculation may also rest on runs that weren't added for it."]}}